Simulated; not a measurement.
{"formula": "TlAc(BO3)2", "space_group": "C2/c", "property": "refractive index and optical absorption", "method": {"name": "r²SCAN by independent particles, moved to HSE06's gap, without excitons, local fields, phonons or spin–orbit coupling", "program": "dft", "known_error": "In our tests on 54 crystals with direct gaps over 1.2 eV, it missed the refractive index measured below the gap by 3% on average, while Abbe numbers were about a quarter too high, and absorption near the edge was often only half the measured."}, "notes": ["Local fields, which are strong in a molecule or a molecular ion, would lower the index most along its bonds, and can halve the birefringence. If p, d or f levels of Tl form a band edge, spin–orbit coupling mixes them, which can brighten a weak or forbidden transition, though not one that parity forbids, and can shrink the spread between polarisations.", "The onsets share the error of HSE06's gap. In our tests on 150 semiconductors to which it gave 1 to 4 eV, HSE06 missed the measured gap by 0.3 eV on average, and was up to about 1 eV too narrow in ionic ones.", "Coordinates of k are in the reciprocal axes of the conventional cell.", "The remaining notes are on the crystal's structure and ground state.", "The gap in r²SCAN is typically 20 to 30% too narrow, by our tests."], "structure": {"cell": {"a": 8.795, "b": 9.759, "c": 6.385, "beta": 107.36}, "sites": [["Tl", "4e", 0, 0.0858, 0.25], ["Ac", "4e", 0, 0.6406, 0.25], ["B", "8f", 0.2377, 0.3521, 0.2555], ["O", "8f", 0.1065, 0.1056, 0.627], ["O", "8f", 0.1311, 0.441, 0.1354], ["O", "8f", 0.2121, 0.2121, 0.244]], "relaxed_in": "r²SCAN", "starting_structure": "a calculated one from the Alexandria database"}, "values": {"refractive_index_at_long_wavelengths": 1.91, "electronic_permittivity": 3.65, "refractive_index_at_589_nm": 1.96, "refractive_index_at_589_nm_by_polarisation": {"at 13° from c": 1.88, "along b": 1.99, "at 30° from a": 2.02}, "birefringence_at_long_wavelengths": 0.119, "birefringence_at_589_nm": 0.141, "abbe_number": 21, "onset_of_direct_absorption_at_1_per_μm_eV": 3.36, "onset_above_band_gap_eV": 0.72, "onset_of_direct_absorption_at_10_per_μm_eV": 4.0, "direct_absorption_at_589_nm_per_μm": 0, "efficiency_of_an_ideal_solar_cell_0.5_μm_thick_by_direct_absorption_percent": 1.7}, "ground_state": {"method": "r²SCAN", "program": "dft", "energy_above_hull_meV_per_atom": 58, "magnetic_order": "none"}, "notes_on_the_results": {"notes": ["Every transition is moved up by 1.10 eV, which makes the least direct gap 2.98 eV, as in HSE06. The band gap in HSE06 is 2.64 eV, and without phonons nothing is absorbed between the two.", "The transition across r²SCAN's least direct gap, at a point near k = (0.03, 0, −0.09), is forbidden or nearly so: its Kane energy 2|p|²/m is under 0.01 eV. The first transition at that point whose mean Kane energy is 1 eV or more lies 1.03 eV higher.", "Direct absorption that is under 1 per μm, but can still matter in a thick piece, begins at the least direct gap of 2.98 eV.", "Some polarisation reaches 1 per μm at 3.26 eV, and at 3.51 eV all of them do, a spread of 0.25 eV. The first polarisation lies nearly perpendicular to the bc plane and the last along b, 90° apart.", "Up to 10 eV, the mean ε₂, smoothed by 0.1 eV, has a peak of 2.2 at 4.9 eV.", "Sunlight (AM1.5G) offers 4.6 mA/cm² above the band gap of 2.64 eV, of which a film 500 nm thick on a mirror, with no reflection at its front, absorbs 0.8 by direct transitions. With only the radiative loss of a perfect absorber with that gap, a film's efficiency would be 1.7%. With so indirect a gap a real film also absorbs with a phonon's help, as silicon does, and could be far more efficient."]}, "run_times": {"this_property": ["HSE06 single point with band energies (20 atoms, 48 k-points, bands at 4 k-points): 39 s on 32 vCPUs (Intel Xeon).", "r²SCAN single point with independent-particle optics, 2 runs (20 atoms, 75 k-points): 46 s (1 k-point for the optics, 53 empty bands) and 16 min (82 empty bands, k·p interpolation between the k-points) on 4 vCPUs (Intel Xeon).", "Together these used 86 vCPU-minutes."]}}